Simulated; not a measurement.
{"formula": "BaZn2SnBi", "space_group": "P4/nmm", "property": "electric field gradients and quadrupole couplings", "method": {"name": "r²SCAN+rVV10", "program": "dft", "known_error": "In our tests on 74 crystals, 83 quadrupole couplings of various elements lay typically 10% from the measured ones, and within 25% four times in five, though small ones can be far off."}, "notes": ["The gradients are for atoms at rest. Vzz is the tensor's principal value of largest size. A coupling is the size of eQVzz/h, for the isotope's tabulated quadrupole moment Q (Stone, IAEA, INDC(NDS)-0833, 2021, and for Bi arXiv:2503.19488). A site's number counts its element's sites in the structure's order. The gradients are calculated with harder PAW data than usual, which can change the gradients at elements other than Bi by about a tenth.", "Spin–orbit coupling is left out, which can move the gradients at and beside Sn and Bi. In our tests it moved some heavy elements' by next to nothing, and Bi's in Bi₂Se₃ by over half."], "caution": "Some of these results are doubtful; see the notes after them.", "values": {"sites": {"Ba": {"Vzz_1e21_V_per_m2": 3.15, "asymmetry": 0.0, "isotope": "137Ba", "quadrupole_coupling_size_MHz": 18.0, "highest_NQR_line_MHz": 9.0}, "Zn1": {"Vzz_1e21_V_per_m2": -1.8, "asymmetry": 0.0, "isotope": "67Zn", "quadrupole_coupling_size_MHz": 5.31, "highest_NQR_line_MHz": 1.59}, "Zn2": {"Vzz_1e21_V_per_m2": -4.18, "asymmetry": 0.0, "isotope": "67Zn", "quadrupole_coupling_size_MHz": 12.3, "highest_NQR_line_MHz": 3.7}, "Sn": {"Vzz_1e21_V_per_m2": 0.35, "asymmetry": 0.0}, "Bi": {"Vzz_1e21_V_per_m2": -53.7, "asymmetry": 0.0, "Vzz_axis": "along c", "isotope": "209Bi", "quadrupole_coupling_size_MHz": 548, "highest_NQR_line_MHz": 91.3}}}, "structure": {"origin_choice": 2, "cell": {"a": 4.925, "c": 10.951}, "sites": [["Ba", "2c", 0.25, 0.25, 0.2342], ["Zn", "2a", 0.75, 0.25, 0], ["Zn", "2c", 0.25, 0.25, 0.6395], ["Sn", "2c", 0.25, 0.25, 0.8779], ["Bi", "2b", 0.75, 0.25, 0.5]], "relaxed_in": "r²SCAN+rVV10", "starting_structure": "a calculated one, made by putting other elements into a structure from the Materials Project or the Crystallography Open Database and relaxing it with the learned potential PET-OMat"}, "ground_state": {"method": "r²SCAN+rVV10", "program": "dft", "energy_above_hull_meV_per_atom": 25, "magnetic_order": "none"}, "notes_on_the_results": {"notes": ["By Löwdin's projections, Bi's p orbital along the axis of Vzz holds 1.42 electrons, and the two across it 1.18 each on average. These counts move charge from anions to cations, so they compare only between sites with like neighbours, and to about 0.03 electron. In our tests such counts followed large changes of a gradient, but not always those of about 10%.", "At Ba, Zn1, Zn2 and Sn, a coarser mesh of k-points may change the gradient by up to a quarter, or by 0.04 × 10²¹ V/m² where it is small."]}, "run_times": {"this_property": ["r²SCAN+rVV10 single point with electric field gradients, 2 runs (10 atoms, 800 eV cutoff): 39 s (648 k-points) and 47 s (1,440 k-points) on 16 vCPUs (AMD EPYC).", "r²SCAN+rVV10 single point (10 atoms, 384 k-points): 42 s on 4 vCPUs (AMD EPYC).", "Together these used 26 vCPU-minutes."]}}